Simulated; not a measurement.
{"formula": "Ti2TeSe6", "space_group": "C2/m", "property": "lattice thermal conductivity", "of": {"temperature_K": 600}, "method": {"name": "the phonons' Boltzmann equation with three-phonon, four-phonon and isotope scattering but none by electrons, and wave-like tunnelling between branches, on forces from r²SCAN+rVV10", "program": "The DFT code, phono3py 4.13 and FourPhonon 1.3, with our own scripts for the force constants", "known_error": "In our tests near 300 K, some in PBEsol, crystals that were too anharmonic for this method or had imaginary modes came out at 0.3 to 4 times the measured value."}, "notes": ["The crystal is taken as perfectly ordered, and any mixing of its elements on one kind of site, as in a solid solution, would usually lower the conductivity, and greatly if their masses differ widely.", "An element's sites are numbered in the order in which the structure lists them.", "The supercells' electrons are smeared by 0.2 eV, which weakens any anomaly that comes from the Fermi surface.", "Wavevectors q are in the reciprocal axes of the conventional cell.", "The values leave out spin–orbit coupling."], "caution": "Some of these results are doubtful; see the notes after them.", "values": {"conductivity_W_per_m_K": null}, "structure": {"cell": {"a": 16.491, "b": 3.671, "c": 7.564, "beta": 104.19}, "sites": [["Ti", "4i", 0.3268, 0, 0.6551], ["Te", "2a", 0, 0, 0], ["Se", "4i", 0.1716, 0, 0.1033], ["Se", "4i", 0.1694, 0, 0.5819], ["Se", "4i", 0.4891, 0, 0.7245]], "relaxed_in": "r²SCAN+rVV10", "starting_structure": "a calculated one from the Alexandria database"}, "ground_state": {"method": "r²SCAN+rVV10", "program": "dft", "energy_above_hull_meV_per_atom": 30, "magnetic_order": "none"}, "notes_on_the_results": {"notes": ["The conductivity isn't settled, since at 600 K the calculated widths of its phonons are on average 14.0% of their frequencies, and we trust this perturbation theory only up to 8%. The fitted force constants give no imaginary phonon.", "Much of the heat would pass by tunnelling between modes, which this method overestimates in a crystal of weakly bound layers, chains or molecules. The solution itself came to 1.77 W/(m K), as a mean over directions. That and the figures below may be far off, and count as no values. In our tests, crystals that were too anharmonic mostly came out at 0.4 to 0.9 times their measured conductivities, but CuI at 4 times. The force constants were fitted to the forces in 158 randomly displaced supercells, without the long-range forces of Born charges, which need a gap.", "By direction, the solution came to 1.47 W/(m K) along a, 2.17 along b and 1.22 along c, and its principal values are 0.61, 2.17 and 2.55. The lowest lies 34° from c. Across weak bonds the value is the least sure: in three layered crystals, other random supercells moved it by 11 to 24%, and the ratio of the best direction to the worst by up to 37%.", "In r²SCAN+rVV10 the crystal has no gap, or one of under 0.1 eV. Heat that electrons carry, which is most of a good metal's, is left out, and so is their scattering of phonons. In our test, InAs, InSb and black phosphorus, whose calculated gaps are under 0.1 eV, came within 13% of their measured conductivities. Cu, TiC and θ-TaN came within 15% of the lattice's part in published calculations that have that scattering, but W was 4 times as high. Al was about 2 to 3.5 times as high as published even without it. TiN, HfN, TaC and NbC, which were checked for their high values, were 4 to 9 times as high as published lattice parts.", "The heat capacity is 1.66 MJ/(m³ K). In displacements as large as classical thermal motion's, the cubic forces are 27% of the harmonic ones. The strongest bonds set that figure, which says little of a loosely held atom. Over all the modes, most of which carry little heat, the phonons' widths are on average 14.0% of their frequencies. Four-phonon collisions make 16% of the scattering of those that carry the heat.", "Half of the heat is carried by phonons below 28 cm⁻¹, and nine tenths below 82, in a spectrum that reaches 295 and whose widest gap runs from 253 to 276. Half is carried by free paths of over 30 nm, in modes that hold 0.54% of the heat capacity. Half is carried by phonons that are faster than 2.5 km/s, and half by those that live longer than 12 ps. These medians follow whichever modes still carry the heat, so more scattering can raise them. Those figures are of the mean over directions. In the worst one, half of the heat is carried by modes that hold 0.12% of the heat capacity, and the carriers' velocities have a median component that way of 1.6 km/s, and their lifetimes a median of 20 ps. In the best, those are 0.18%, 2.5 km/s and 14 ps.", "By frequency, in steps of 20 cm⁻¹ from zero, the shares of the heat are 28, 42, 14, 5, 5 and 2%, with 3% above 120. By branch, counted from the lowest at each wavevector, the first 6 carry 22, 31, 26, 6, 2 and 5%, and the other 21 together 8%.", "These are the 8 modes with the largest shares of the heat on this mesh of 918 wavevectors, each with its number of equivalent wavevectors, its frequency, speed and lifetime, and their joint share: branch 3 at q = (0, 0, 1/9), ×2, 19 cm⁻¹, 4.5 km/s, 45 ps, 4.0%; branch 2 at q = (1/3, 0, −1/9), ×2, 12 cm⁻¹, 3.0 km/s, 77 ps, 4.0%; branch 3 at q = (1/3, 0, 0), ×2, 27 cm⁻¹, 4.5 km/s, 23 ps, 3.0%; branch 3 at q = (1/3, 1/17, −1/9), ×4, 28 cm⁻¹, 4.1 km/s, 16 ps, 2.5%; branch 2 at q = (0, 0, 1/9), ×2, 11 cm⁻¹, 2.6 km/s, 77 ps, 2.4%; branch 3 at q = (0, 1/17, 1/9), ×4, 30 cm⁻¹, 4.4 km/s, 12 ps, 2.1%; branch 3 at q = (0, 1/17, 0), ×2, 24 cm⁻¹, 4.4 km/s, 20 ps, 1.9%; branch 2 at q = (1/3, 0, 0), ×2, 17 cm⁻¹, 2.6 km/s, 38 ps, 1.7%. The modes nearest Γ also stand for the longer waves that the mesh misses, so their shares, and those of the lowest frequencies, depend on the mesh. The four-phonon rates are sampled at random, so the lifetime and share of a mode that is scattered mostly that way can be far off.", "It would be 17% higher without four-phonon scattering, the same with one isotope of each element, and 2% lower by relaxation times, which treat every collision as resisting the flow. Tunnelling between modes gives 20% of it, or 0.36 W/(m K), which is left out of the shares of the heat above. Our own correction for the longest sound waves, which phono3py's mesh samples poorly, gives 12% of the conductivity. In grains of 100 nm, whose walls scatter every phonon, it is 1.34 W/(m K), or 76% as much. That includes 0.36 W/(m K) of tunnelling, which was calculated again with the walls' scattering added to the modes' widths. Of the heat in those grains, tunnelling aside, half is carried below 35 cm⁻¹ and nine tenths below 91, and the lowest three branches carry 72%. With tunnelling, the conductivity within such a grain is 1.02 W/(m K) along a, 1.80 along b and 0.88 along c. Tunnelling isn't calculated again for the mean values without four-phonon scattering and with one isotope of each element, but is held at 0.36 W/(m K).", "By the fitted force constants, the lowest optical mode at Γ is 48 cm⁻¹, with 58% of its kinetic energy on Se (21% on Se3 and 19% on Se2), 31% on Te and 11% on Ti; and the lowest mode of the waves that double the cell, at q = (1, 0, 1/2), is 15 cm⁻¹, moving the atoms mostly along b, with 68% of its kinetic energy on Se (23% on Se1 and 23% on Se2), 17% on Te and 15% on Ti. Under 40 cm⁻¹ the fit can be off by tens of cm⁻¹, and can hide a weak instability. A mode can be low because its atoms are heavy, so these shares needn't show which atom is held most loosely.", "At 600 K its phonons are strongly damped. Heat then also shifts their frequencies, which is left out, and can change the value by a third or more.", "A separate calculation of its harmonic spectrum, by frozen waves, found no imaginary mode at its own wavevectors.", "The remaining notes are on the crystal's structure and ground state.", "In r²SCAN+rVV10, a gap as narrow as this crystal's is often half the real one, or less."]}, "run_times": {"this_property": ["Drawing of randomly displaced supercells: 1 s on 4 vCPUs (AMD EPYC).", "r²SCAN+rVV10 single point, 162 runs: from 10 s (27 atoms, 3×3×3 k-mesh) to 2.0 min (45 atoms, 40 k-points) on 16 vCPUs, summing to 97 min.", "phono3py and FourPhonon, phonon Boltzmann transport with three-phonon scattering and randomly sampled four-phonon processes, after a fit of force constants to given forces (9 atoms, 918 three-phonon q-points): 4.9 min on 16 vCPUs (AMD EPYC).", "Together these used 27 vCPU-hours."]}}